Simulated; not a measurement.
{"formula": "Pr2O2S", "space_group": "P-3m1", "property": "Seebeck coefficient against doping and temperature", "of": {"carriers": "electrons"}, "method": {"name": "Boltzmann equation at a constant relaxation time, on r²SCAN's bands with spin–orbit coupling", "program": "VASP 6.6.1 and BoltzTraP2 26.3.1", "known_error": "In our only tests with gaps over 1 eV in r²SCAN, on three oxides and TiCoSb, whose gaps reach 2.2 eV, it fell short of all 14 measured coefficients, typically by a third."}, "notes": ["The bands are VASP's, with its own PAW files, since our DFT code can't give spin–orbit coupling with the PAW files that we made to hold 4f in the core. So their gap without the coupling can differ from the ground state's.", "BoltzTraP2 interpolated the bands from 128 k-points that symmetry leaves distinct, and misses further points near the edges by about 1 meV.", "Each mass is that of one parabolic band with as many electrons and the same conductivity or Seebeck coefficient.", "The values without an axis are for grains of all orientations side by side.", "While one sign of carrier conducts, the coefficient depends on how the relaxation time changes with energy, and not on its length. The second set of values has scattering in proportion to the density of states, which in doped crystals missed measurements by more, nearly always falling short, and sometimes had the wrong sign.", "The highest power factor is sought among the dopings of 10¹⁷ to 10²¹ per cm³ that give the coefficient the carriers' own sign, and leave the Fermi level within 0.5 eV of the gap.", "Doping only moves the Fermi level in the static crystal's bands, which is crude at 10²¹ per cm³. Phonon drag and polarons are left out, and whether the crystal can be so doped or so heated isn't calculated.", "The remaining notes are on the crystal's structure and ground state.", "Pr is calculated as trivalent, with its 4f electrons held in the core, so their moment and levels are left out. Its PAW file is pslibrary's, regenerated with an added f projector that was set by agreement with VASP.", "Pr's filled 4f level can really lie above the anions' bands, and narrow the gap greatly.", "The gap in r²SCAN is usually too narrow, unless a real 4f level lies inside it."], "structure": {"cell": {"a": 4.014, "c": 6.896}, "sites": [["Pr", "2d", "1/3", "2/3", 0.2803], ["O", "2d", "1/3", "2/3", 0.629], ["S", "1a", 0, 0, 0]], "relaxed_in": "r²SCAN", "starting_structure": "a calculated one from the Materials Project"}, "values": {"net_doping_per_cm3": [1e+18, 1e+19, 1e+20, 1e+21], "seebeck_coefficient_microvolt_per_K": {"300 K": [-500, -304, -129, -33], "600 K": [-592, -394, -205, -68], "900 K": [-648, -450, -257, -101]}, "seebeck_coefficient_with_scattering_by_density_of_states_microvolt_per_K": {"300 K": [-447, -254, -90, -6], "600 K": [-537, -340, -154, -16], "900 K": [-587, -389, -197, -35]}, "seebeck_coefficient_by_axis_microvolt_per_K": {"a": {"300 K": [-499, -303, -128, -31], "600 K": [-589, -392, -202, -62], "900 K": [-643, -445, -252, -92]}, "c": {"300 K": [-502, -306, -131, -39], "600 K": [-598, -400, -212, -82], "900 K": [-661, -463, -271, -122]}}, "conductivity_over_relaxation_time_1e18_per_ohm_m_s": {"300 K": [0.041, 0.41, 4.0, 32], "600 K": [0.039, 0.39, 3.8, 30], "900 K": [0.036, 0.35, 3.5, 28]}, "conductivity_over_relaxation_time_by_axis_1e18_per_ohm_m_s": {"a": {"300 K": [0.046, 0.46, 4.4, 33], "600 K": [0.042, 0.42, 4.1, 31], "900 K": [0.038, 0.38, 3.7, 28]}, "c": {"300 K": [0.033, 0.33, 3.2, 28], "600 K": [0.032, 0.32, 3.1, 28], "900 K": [0.03, 0.3, 3.0, 27]}}, "fermi_level_above_the_conduction_band_bottom_eV": {"300 K": [-0.08, -0.02, 0.06, 0.3], "600 K": [-0.23, -0.11, 0.03, 0.29], "900 K": [-0.39, -0.21, -0.02, 0.26]}, "conductivity_mass_in_electron_masses": {"300 K": [0.68, 0.68, 0.7, 0.89], "600 K": [0.73, 0.73, 0.75, 0.94], "900 K": [0.79, 0.8, 0.81, 1.0]}, "seebeck_mass_in_electron_masses": {"300 K": [1.1, 1.1, 1.1, 1.1], "600 K": [1.1, 1.1, 1.1, 1.2], "900 K": [1.1, 1.1, 1.1, 1.2]}, "highest_power_factor_over_relaxation_time_1e10_W_per_m_K2_s": {"300 K": 6.6, "600 K": 18, "900 K": 31}, "doping_at_that_power_factor_per_cm3": {"300 K": 9e+19, "600 K": 3e+20, "900 K": 5e+20}, "seebeck_coefficient_at_that_power_factor_microvolt_per_K": {"300 K": -136, "600 K": -139, "900 K": -142}, "gap_of_these_bands_eV": 3.16}, "ground_state": {"method": "r²SCAN", "program": "our DFT code", "energy_above_hull_meV_per_atom": 0, "magnetic_order_without_4f_moments": "none"}, "notes_on_the_results": {"notes": ["The bands have a gap of 3.16 eV, against a gap of 3.22 eV without spin–orbit coupling. The 4f electrons of Pr are held in the core. That leaves out their moments, which would scatter the carriers, and their levels, which may lie in the gap and trap them.", "Within 0.3 eV of their bottom, the conduction bands have minima at K (2 valleys). Valleys with a barrier of under 15 meV between them count as one."]}, "run_times": {"this_property": ["VASP, r²SCAN single point, 2 runs (5 atoms): 19 s (75 k-points, light settings) and 40 s (243 k-points) on 4 vCPUs (AMD EPYC).", "VASP, r²SCAN single point with band energies (5 atoms, 144 k-points, bands at 105 k-points): 90 s on 4 vCPUs (Intel Xeon).", "VASP, r²SCAN+SOC single point with band energies, 3 runs (5 atoms, 144 k-points): from 2.7 min (bands at 54 k-points) to 4.0 min (bands at 96 k-points) on 16 vCPUs (AMD EPYC), summing to 9.4 min.", "BoltzTraP2, band interpolation and Boltzmann transport (5 atoms, 4 bands, 128 irreducible k-points): 6 s on 4 vCPUs (AMD EPYC).", "BoltzTraP2, band interpolation and search for valleys (5 atoms, 4 bands, 128 irreducible k-points): 3 s on 4 vCPUs (AMD EPYC).", "Together these used 2.7 vCPU-hours."]}}